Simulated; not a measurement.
{"formula": "ScRuAuZn", "space_group": "Pmmm", "property": "Mössbauer parameters", "of": {"nucleus": "197Au"}, "method": {"name": "r²SCAN", "program": "dft", "known_error": "Those of linear gold(I) were 11 to 38% too small, and those of square-planar gold(III) up to 1.9 mm/s off, most of all where the measured one is near zero."}, "notes": ["Spin–orbit coupling is left out, which can move the gradients at and beside Au. In our tests it moved some heavy elements' by next to nothing, and Bi's in Bi₂Se₃ by over half.", "The line was fitted to shifts from −1.47 to +2.45 mm/s, so one outside that range may be further off."], "values": {"sites": {"Au": {"isomer_shift_mm_per_s": null, "quadrupole_splitting_mm_per_s": 2.92, "Vzz_1e21_V_per_m2": 27.4, "asymmetry": 0.16, "Vzz_axis": "along a"}}}, "structure": {"cell": {"a": 3.55, "b": 4.085, "c": 4.329}, "sites": [["Sc", "1a", 0, 0, 0], ["Ru", "1f", 0.5, 0.5, 0], ["Au", "1d", 0.5, 0, 0.5], ["Zn", "1g", 0, 0.5, 0.5]], "relaxed_in": "r²SCAN", "starting_structure": "a calculated one from the Alexandria database"}, "ground_state": {"method": "r²SCAN", "program": "dft", "energy_above_hull_meV_per_atom": 39, "magnetic_order": "none"}, "notes_on_the_results": {"notes": ["The parameters are for atoms at rest. Velocities are for the γ ray of 77.3 keV. The splitting has the sign of eQVzz, for the ground level's tabulated quadrupole moment Q of +547 mb (Stone, IAEA, INDC(NDS)-0833, 2021).", "At Au the isomer shift comes out as +4.33 mm/s.", "By Löwdin's projections in the DFT code, Au's d orbitals hold 9.61 electrons, and dxy + dx²−y² − (dxz + dyz)/2 − dz² is −0.02, with z along the axis of Vzz. These counts move charge from anions to cations, so they compare only between sites with like neighbours, and to about 0.03 electron. A positive imbalance makes Vzz more positive, but uneven p orbitals, which aren't counted, often outweigh it.", "The isomer shift is against a source in Pt, from the density at the nucleus by a straight line that is fitted to the measured shifts of 12 sites. It misses those by nearly a fifth of their range, so the shift isn't given as a value."]}, "run_times": {"this_property": ["r²SCAN single point with electric field gradients (4 atoms, 15,884 k-points): 4.5 min on 4 vCPUs (Intel Xeon).", "r²SCAN single point with electric field gradients on a coarser k-mesh as a check (4 atoms, 6,188 k-points): 68 s on 4 vCPUs (Intel Xeon).", "r²SCAN single point (4 atoms, 3,328 k-points): 35 s on 4 vCPUs (AMD EPYC).", "Together these used 25 vCPU-minutes."]}}